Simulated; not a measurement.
{"formula": "WMo2Te2Se4", "space_group": "P3m1", "property": "band gap under pressure", "method": {"name": "r²SCAN+rVV10, from cells of slightly less and more volume with the shape and atoms relaxed, at 0 K", "program": "dft", "known_error": "In our tests of r²SCAN on nine mostly stiff crystals without moments, the gap's dE/d ln V was on average 1.0 eV from the measured one and its dE/dP 7 meV per GPa, though a soft crystal's error per GPa can be many times that."}, "notes": ["Its molecules, chains or layers are only weakly bound to one another, so the modulus, and any slope per GPa, is rough.", "The slopes leave out spin–orbit coupling, which can change them.", "The remaining notes are on the crystal's structure and ground state.", "Without spin–orbit coupling, a narrow gap in r²SCAN+rVV10 of a compound of Sb, Te, Hg or Tl can be too wide as well as too narrow."], "caution": "Some of these results are doubtful; see the notes after them.", "structure": {"cell": {"a": 3.375, "c": 20.874}, "sites": [["W", "1a", 0, 0, 0], ["Mo", "1a", 0, 0, 0.3411], ["Mo", "1b", "1/3", "2/3", 0.67], ["Te", "1a", 0, 0, 0.5809], ["Te", "1a", 0, 0, 0.759], ["Se", "1b", "1/3", "2/3", 0.0785], ["Se", "1b", "1/3", "2/3", 0.2628], ["Se", "1b", "1/3", "2/3", 0.4194], ["Se", "1b", "1/3", "2/3", 0.9214]], "relaxed_in": "r²SCAN+rVV10", "starting_structure": "a calculated one from the Alexandria database"}, "values": {"gap_slope_with_pressure_meV_per_GPa": 19.2, "gap_slope_with_log_volume_eV": -0.64, "least_direct_gap_slope_with_log_volume_eV": -1.79, "hydrostatic_bulk_modulus_GPa": 33.3}, "ground_state": {"method": "r²SCAN+rVV10", "program": "dft", "energy_above_hull_meV_per_atom": 39, "band_gap_eV": 0.63, "band_gap_with_spin_orbit_eV": 0.57, "magnetic_order": "none"}, "notes_on_the_results": {"notes": ["With 2% less and more volume (steps of 0.02 in ln V), and the shape and atoms relaxed, the pressure changes by +0.76 and −0.57 GPa, which is a bulk modulus of 33.3 GPa. Each 1% of volume changes a by 0.13% and c by 0.74%.", "The r²SCAN+rVV10 gap changes by +14 meV when squeezed and by −11 meV when stretched, so dE/d ln V is −0.64 eV and dE/dP is 19.2 meV per GPa.", "The least direct gap changes by +36 meV when squeezed and by −36 meV when stretched, so its dE/d ln V is −1.79 eV and its dE/dP is 54.0 meV per GPa.", "Its elastic constants didn't settle whether the structure is mechanically stable, and these results are for it with its symmetry kept.", "A slope of under 1 eV in the volume is within the method's error, so even its sign is unsure."]}, "run_times": {"this_property": ["r²SCAN+rVV10 relaxation in a fixed cell, 7 runs (9 atoms, 242 k-points): from 8 s (1 step) to 24 s (6 steps) on 16 vCPUs (AMD EPYC), summing to 1.8 min.", "r²SCAN+rVV10 single point with band energies, 3 runs (9 atoms, 144 k-points, bands at 30 k-points): 20 to 24 s each on 4 vCPUs (AMD EPYC), summing to 68 s.", "Together these used 33 vCPU-minutes."]}}